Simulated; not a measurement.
{"formula": "Ag3CrCl8", "space_group": "C222", "property": "magnetic ground state among collinear orders", "method": {"name": "r²SCAN+U+rVV10 (U = 1 eV on Cr)", "program": "dft", "known_error": "On oxides and halides with a U in our tests, it told rightly whether a magnet has a net moment or is an antiferromagnet in 158 of 184, missed measured ordered moments by 0.3 μB on average, and gave an order to 10 of 11 that really have none. Its competing phases and elements may have used any of our builds. Put on one zero, their energies agreed within 0.13 meV per atom in nine of ten, but about one magnetic run in fifty ended in another state."}, "notes": ["The moments are spins alone, and a site's is that within a sphere whose radius is about 0.4 of its atom's shortest bond.", "A label such as Ag1 counts that element's sites, in the structure's order.", "The polarisation is averaged over about 0.1 eV.", "Moments that are too large can reverse the polarisation's sign, as they do in iron."], "caution": "Some of these results are doubtful; see the notes after them.", "values": {"magnetic_order": "ferrimagnetic", "kind_of_order_is_decided_in_this_method": true, "net_moment_μB_per_formula_unit": 1.72, "magnetisation_T": 0.071, "site_moments_μB": {"Ag1": -0.34, "Ag2": -0.08, "Cr": 2.72, "Cl1": -0.15, "Cl2": -0.05, "Cl3": -0.08}, "spin_polarisation_at_fermi_level_percent": 53, "list_of_orders": [{"order": "spins opposed in half of the Cr–Cr pairs at 6.41 Å and none at 7.45 Å", "energy_meV_per_magnetic_atom": -1.1}, {"order": "parallel spins on Cr with Ag1 opposed", "energy_meV_per_magnetic_atom": 0}, {"order": "spins opposed in all of the Cr–Cr pairs at 6.41 Å and none at 7.45 Å", "energy_meV_per_magnetic_atom": 18.8}, {"order": "spins opposed in all of the Cr–Cr pairs at 6.41 Å and all at 7.45 Å", "energy_meV_per_magnetic_atom": 36}]}, "structure": {"cell": {"a": 7.042, "b": 10.723, "c": 7.454}, "sites": [["Ag", "2a", 0, 0, 0], ["Ag", "4k", 0.25, 0.25, 0.7513], ["Cr", "2d", 0, 0, 0.5], ["Cl", "4g", 0, 0.229, 0], ["Cl", "4h", 0, 0.2211, 0.5], ["Cl", "8l", 0.2407, -0.0017, 0.7193]], "relaxed_in": "r²SCAN+U+rVV10 (U = 1 eV on Cr)", "starting_structure": "a calculated one from the Alexandria database"}, "ground_state": {"method": "r²SCAN+U+rVV10", "program": "dft", "energy_above_hull_meV_per_atom": 38}, "notes_on_the_results": {"notes": ["By their coarse meshes of k-points, the list's energies can be several meV off.", "This is the lowest state found from 13 collinear starts. The list's distances and energies, per Cr, are from rougher runs with fewer k-points, on the structure relaxed from parallel spins. With the full k-points, and relaxed only where that promised a gain, the best other state whose large spins aren't parallel lies 4.8 meV per Cr higher. The list leaves out further states, from +37 up.", "The electrons with a U may settle in several states, and this is the lowest that a search found in this cell. A run that starts from free atoms' orbitals, with high parallel spins, ends instead in another metallic state. That lies 11 meV per atom above the lowest state that a search of the orbitals finds, with both on a starting guess that a learned potential had relaxed and DFT hadn't.", "The crystal comes out as a metal with its U, which suits insulators: a U favours moments, and an order of charges or orbitals that would open a gap can be missed."]}}